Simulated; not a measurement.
{"formula": "Sr3Mg3In8", "space_group": "Immm", "property": "Bader charges", "method": {"name": "r²SCAN, with Bader's analysis of the density", "program": "our DFT code", "known_error": "In our tests on over 100 crystals, our DFT code's and VASP's mean charges of an element differed by 0.01 e in the median, and by about 0.3 e at most, in perchlorates, where our DFT code's match a calculation with all the electrons."}, "notes": ["Sites are numbered by element in the order of the structure's list, and are given only where an element's atoms differ by 0.05 e or more.", "A Bader charge is not an oxidation state: in a salt it's usually smaller, and in an alloy it also counts how the atoms share the space.", "Our own script averages the atoms' charges, and gives any maximum of the density on a bond between two like atoms of a non-metal or metalloid to those atoms.", "Electrons between the atoms, as in an electride, count as an atom's unless the density has a maximum there."], "structure": {"cell": {"a": 4.864, "b": 10.903, "c": 14.477}, "sites": [["Sr", "2a", 0, 0, 0], ["Sr", "4i", 0, 0, 0.2967], ["Mg", "2d", 0.5, 0, 0.5], ["Mg", "4h", 0, 0.1882, 0.5], ["In", "8l", 0, 0.2864, 0.1401], ["In", "8l", 0, 0.3657, 0.3429]], "relaxed_in": "r²SCAN", "starting_structure": "a calculated one from the Alexandria database"}, "values": {"mean_charges_e": {"Sr": 1.33, "Mg": 1.07, "In": -0.9}, "charges_of_unlike_sites_e": {"Mg1": 1.16, "Mg2": 1.02, "In1": -1.05, "In2": -0.75}, "mean_basin_volumes_Å3": {"Sr": 21.3, "Mg": 12.8, "In": 35.2}}, "ground_state": {"method": "r²SCAN", "program": "our DFT code", "energy_above_hull_meV_per_atom": 13, "magnetic_order": "none"}, "run_times": {"this_property": ["Our DFT code, r²SCAN single point with Bader charges (14 atoms, 288 k-points): 17 s on 16 vCPUs (AMD EPYC)."]}}